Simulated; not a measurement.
{"material": "amorphous SiO₂/largely crystalline HfO₂ with an oxide layer of 75% Ca and 25% Zr", "family": "dipole layers between amorphous silica and largely crystalline hafnia", "design": {"dopant": "Ca", "codopant": "Zr", "share": 25}, "added_cations_1e14_per_cm2": {"Ca": 5.44, "Zr": 1.81}, "method": "Learned potentials made this structure. NEP89 quenched the two films, and PET-MAD relaxed them, and then, with every mass set to 25 u, melted the middle of the stack at 5000 K, held it at 3200 K for 4.5 ps, cooled it to 1400 K in 9 ps and then to 100 K, and relaxed it. r²SCAN at 500 eV (PAW, Γ point, dipole correction) then relaxed it for up to 12 steps, towards 0.12 eV/Å. Atoms tagged 0 stayed where the potentials put them, and those tagged 2 moved as one body. The undoped stacks' and crystalline oxides' values were calculated beforehand in the DFT code, with the same PAW files. A threshold shift is the vacuum step of a blank, which is the same stack with a layer of HfO₂, less this stack's.", "check_against_measurements": "This method missed its check: for six elements, differences between mean shifts were 0.32 V off, where 0.25 was allowed and predicting no change gives 0.44. That supports a large change's direction, and not its size. The other quantities are unchecked. No measured shift was compared for Ca. No measured shift was compared for Zr.", "limits": "There is no silicon channel, gate metal or fixed charge, and the layer was put at the interface by hand. The potentials have no explicit long-range electrostatics. PET-MAD's energies favour large dipoles more than r²SCAN's do, so it probably exaggerates differences between layers. The slab's free faces can set its gap. The melt's height is fixed by an assumed volume for each oxide, which the added thickness mostly repeats.", "note": "This is one small glass. Its step scatters from glass to glass by 0.6 to 1.2 V, depending on the layer, so only the mean of many is a prediction. A state's shares are as the DFT code divides it among the atoms, and another division would give other shares.", "zero_of_the_shifts": "The blank only adds HfO₂ to HfO₂, which should shift nothing, yet its vacuum step lies 0.26 ± 0.05 V from that of the stack with no layer, for an unknown cause. So the zero of these shifts is unsure by about that much, and those from the blank were mostly more negative than the measured ones.", "threshold_shift_of_all_cells_V": {"mean": -0.646, "standard_error": 0.07, "cells": 127, "mean_from_the_stack_with_no_layer": -0.382}, "r2SCAN": {"vacuum_step_hafnia_less_silica_eV": -1.146, "slab_gap_eV": 3.96, "highest_filled_state_shares": {"O": 0.94, "Si": 0.03, "Hf": 0.0, "Zr": 0.0, "Ca": 0.03}, "lowest_empty_state_shares": {"O": 0.39, "Si": 0.0, "Hf": 0.61, "Zr": 0.0, "Ca": 0.0}, "threshold_shift_V": -0.149, "largest_force_left_eV_per_angstrom": 0.61, "dopants": {"Ca": {"effective_coordination_number": 4.74, "oxygen_bond_angstrom": 2.348, "share_of_its_oxygens_on_Si": 0.7, "share_of_its_oxygens_on_Hf": 0.39}, "Zr": {"effective_coordination_number": 4.88, "oxygen_bond_angstrom": 2.064, "share_of_its_oxygens_on_Si": 0.44, "share_of_its_oxygens_on_Hf": 0.44}}, "Si_O_Si_bridges": 40, "oxygens_on_one_Si": 16, "O_O_bonds": 0}, "structure_from_the_learned_potentials": {"cell_angstrom": [10.5, 10.5, 29.0], "elements": "O O Si O O O O Si O O O Si O O O Si O Si Si O O O O O O O Si O Si Si O O O Si O O Si O Si O Si O O O O Si O O Si O Si O O O O Si O O Si O O Si Si O O Si Si O Si Si O O O O Hf O O O O O O O O O Hf Hf O Hf Hf O O Hf O Hf O O O Hf O Hf Hf O O O O O O Hf Hf O O O Hf Hf O O Hf O Hf O O Hf O O O Hf O O O O Hf Hf O Hf O O O Hf O O O O Hf Hf Zr O O O Ca Ca Ca O Ca Ca O O Ca O O O Zr O", "tags": "100010011000011001001011001001101010111110011001111100111000010011110011221211122212221211122112112121212221221112121211222212211112221121112121111111111111111111", "positions_angstrom": [[6.456, 9.041, 10.108], [10.329, 9.98, 5.647], [3.38, 1.358, 6.35], [6.757, 5.049, 8.544], [0.758, 9.276, 10.103], [6.169, 8.656, 5.846], [4.841, 9.188, 8.029], [3.571, 8.932, 12.232], [8.338, 0.153, 13.199], [3.032, 5.545, 5.421], [8.821, 7.913, 5.723], [7.364, 7.682, 6.39], [7.902, 3.769, 6.575], [8.404, 7.218, 10.406], [3.17, 2.169, 10.732], [0.332, 0.782, 6.465], [10.494, 8.426, 7.755], [4.123, 2.089, 9.401], [10.331, 9.633, 8.844], [9.469, 2.91, 8.571], [9.806, 3.75, 10.994], [4.723, 3.605, 9.171], [5.793, 5.467, 10.837], [5.174, 0.828, 9.763], [10.488, 4.592, 6.867], [1.016, 7.548, 5.456], [8.841, 2.784, 10.1], [3.54, 8.05, 6.084], [9.413, 3.357, 7.01], [4.32, 5.862, 16.357], [8.863, 4.171, 15.543], [0.295, 0.471, 8.068], [8.979, 1.412, 11.003], [10.304, 8.426, 6.125], [4.605, 3.601, 12.513], [1.853, 0.997, 6.029], [0.654, 9.075, 11.7], [3.268, 4.599, 16.383], [3.109, 3.078, 12.154], [0.447, 0.046, 12.363], [7.749, 2.991, 15.321], [9.912, 2.078, 6.143], [6.963, 6.157, 6.086], [7.252, 3.176, 10.249], [0.988, 4.852, 9.382], [3.625, 4.202, 6.188], [1.872, 6.428, 7.587], [4.536, 7.962, 13.141], [7.782, 8.379, 9.463], [3.974, 9.152, 10.659], [6.076, 4.347, 9.809], [2.02, 8.39, 12.2], [3.558, 1.579, 7.957], [3.666, 2.724, 5.498], [2.691, 2.409, 13.559], [5.064, 9.681, 9.579], [3.594, 10.247, 13.166], [4.324, 0.111, 5.883], [2.386, 6.914, 6.103], [5.187, 4.408, 6.555], [7.48, 7.823, 7.989], [9.133, 6.918, 11.838], [4.714, 9.126, 6.427], [2.556, 3.998, 7.411], [9.844, 8.315, 12.242], [0.647, 4.691, 10.921], [9.573, 0.988, 12.527], [1.908, 4.191, 11.777], [6.7, 4.818, 6.932], [1.29, 4.928, 7.823], [10.497, 5.975, 11.67], [8.795, 9.646, 9.32], [6.361, 5.853, 23.514], [1.111, 8.607, 21.754], [2.652, 3.543, 18.155], [1.103, 5.879, 21.562], [6.431, 8.737, 15.993], [8.099, 4.931, 18.004], [4.498, 2.563, 17.944], [4.615, 8.609, 21.742], [4.614, 0.634, 21.557], [6.361, 0.603, 23.51], [5.22, 5.463, 17.723], [2.859, 5.854, 23.508], [9.864, 9.727, 22.051], [8.109, 1.89, 23.147], [2.971, 4.792, 19.78], [8.11, 7.139, 23.144], [1.073, 0.898, 19.41], [9.898, 2.086, 19.759], [0.986, 4.891, 18.025], [4.611, 1.892, 23.14], [4.61, 3.357, 21.751], [4.511, 0.924, 19.418], [6.305, 4.765, 19.941], [9.861, 8.292, 23.579], [2.995, 9.838, 15.853], [8.115, 0.944, 19.484], [6.359, 8.294, 23.566], [4.661, 6.194, 19.561], [4.611, 7.144, 23.135], [8.01, 10.214, 17.827], [6.359, 3.044, 23.575], [4.671, 9.902, 17.988], [1.107, 3.354, 21.751], [9.858, 5.85, 23.514], [8.117, 8.604, 21.753], [9.874, 8.84, 17.926], [9.856, 4.474, 22.044], [9.858, 3.042, 23.572], [6.273, 7.383, 19.504], [9.785, 4.79, 19.947], [8.157, 6.266, 19.473], [2.857, 4.475, 22.044], [9.811, 10.02, 19.786], [2.864, 8.293, 23.565], [2.727, 8.934, 17.755], [9.864, 0.601, 23.523], [9.822, 3.57, 18.331], [1.064, 7.666, 17.729], [2.858, 3.043, 23.571], [2.864, 9.726, 22.04], [8.116, 0.628, 21.566], [4.612, 5.879, 21.558], [3.058, 7.345, 19.235], [1.109, 1.89, 23.143], [2.865, 0.602, 23.508], [5.329, 5.68, 15.102], [1.047, 10.168, 17.807], [6.453, 10.01, 19.91], [6.372, 3.494, 18.268], [6.361, 4.475, 22.045], [8.107, 3.35, 21.751], [1.108, 7.141, 23.143], [2.776, 2.042, 19.65], [6.43, 3.37, 16.209], [8.108, 5.878, 21.562], [1.16, 6.341, 19.345], [6.274, 1.984, 19.671], [2.792, 10.006, 19.776], [1.106, 0.632, 21.562], [5.889, 0.292, 14.51], [6.367, 9.726, 22.04], [6.497, 8.918, 18.131], [7.928, 10.183, 15.243], [3.865, 7.423, 16.522], [7.245, 3.094, 13.76], [9.484, 9.148, 15.918], [7.548, 6.037, 16.08], [9.352, 4.202, 13.351], [1.699, 0.656, 14.301], [10.155, 2.145, 13.43], [4.566, 3.273, 14.824], [5.752, 5.898, 12.86], [8.12, 2.455, 18.097], [1.019, 2.394, 17.811], [6.345, 1.441, 12.53], [8.328, 1.525, 15.683], [8.121, 7.573, 17.806], [8.192, 6.267, 12.955], [4.642, 9.27, 14.897], [9.894, 7.334, 19.575]]}, "structure_after_r2SCAN": {"cell_angstrom": [10.5, 10.5, 29.0], "elements": "O O Si O O O O Si O O O Si O O O Si O Si Si O O O O O O O Si O Si Si O O O Si O O Si O Si O Si O O O O Si O O Si O Si O O O O Si O O Si O O Si Si O O Si Si O Si Si O O O O Hf O O O O O O O O O Hf Hf O Hf Hf O O Hf O Hf O O O Hf O Hf Hf O O O O O O Hf Hf O O O Hf Hf O O Hf O Hf O O Hf O O O Hf O O O O Hf Hf O Hf O O O Hf O O O O Hf Hf Zr O O O Ca Ca Ca O Ca Ca O O Ca O O O Zr O", "tags": "100010011000011001001011001001101010111110011001111100111000010011110011221211122212221211122112112121212221221112121211222212211112221121112121111111111111111111", "positions_angstrom": [[6.42, 9.096, 10.09], [10.329, 9.98, 5.647], [3.38, 1.358, 6.35], [6.757, 5.049, 8.544], [0.75, 9.372, 10.125], [6.169, 8.656, 5.846], [4.841, 9.188, 8.029], [3.525, 9.113, 12.063], [8.137, 0.451, 12.951], [3.032, 5.545, 5.421], [8.821, 7.913, 5.723], [7.364, 7.682, 6.39], [7.902, 3.769, 6.575], [8.309, 7.271, 10.452], [2.947, 2.231, 10.62], [0.332, 0.782, 6.465], [10.494, 8.426, 7.755], [4.036, 2.121, 9.41], [10.331, 9.633, 8.844], [9.469, 2.91, 8.571], [9.636, 3.969, 10.942], [4.723, 3.605, 9.171], [5.776, 5.363, 10.893], [5.09, 0.873, 9.812], [10.488, 4.592, 6.867], [1.016, 7.548, 5.456], [8.823, 2.87, 10.058], [3.54, 8.05, 6.084], [9.413, 3.357, 7.01], [4.176, 6.324, 15.907], [8.971, 4.398, 15.506], [0.295, 0.471, 8.068], [9.145, 1.483, 10.817], [10.304, 8.426, 6.125], [4.43, 3.384, 12.46], [1.853, 0.997, 6.029], [0.627, 9.245, 11.731], [3.096, 5.109, 15.682], [2.894, 2.99, 12.139], [0.356, 0.185, 12.419], [7.678, 3.434, 15.016], [9.912, 2.078, 6.143], [6.963, 6.157, 6.086], [7.204, 3.124, 10.2], [0.989, 4.872, 9.378], [3.625, 4.202, 6.188], [1.872, 6.428, 7.587], [4.508, 8.226, 13.013], [7.743, 8.422, 9.453], [3.855, 9.114, 10.469], [6.064, 4.327, 9.793], [1.986, 8.574, 12.241], [3.558, 1.579, 7.957], [3.666, 2.724, 5.498], [2.4, 2.376, 13.538], [5.028, 9.732, 9.549], [3.692, 10.548, 12.782], [4.324, 0.111, 5.883], [2.386, 6.914, 6.103], [5.187, 4.408, 6.555], [7.48, 7.823, 7.989], [9.12, 7.077, 11.853], [4.714, 9.126, 6.427], [2.556, 3.998, 7.411], [9.808, 8.475, 12.216], [0.556, 4.788, 10.892], [9.5, 1.151, 12.39], [1.718, 4.187, 11.824], [6.7, 4.818, 6.932], [1.29, 4.928, 7.823], [10.47, 6.121, 11.635], [8.788, 9.652, 9.304], [6.081, 6.48, 22.954], [0.831, 9.234, 21.193], [2.438, 4.176, 17.55], [0.822, 6.506, 21.002], [6.279, 9.172, 15.534], [7.719, 5.584, 17.396], [4.219, 2.978, 17.271], [4.335, 9.236, 21.181], [4.333, 1.26, 20.996], [6.081, 1.23, 22.949], [4.711, 5.714, 17.368], [2.578, 6.481, 22.947], [9.583, 10.354, 21.49], [7.829, 2.516, 22.586], [2.641, 5.371, 19.254], [7.83, 7.765, 22.583], [0.84, 1.54, 18.824], [9.692, 2.69, 19.084], [0.769, 5.486, 17.417], [4.331, 2.518, 22.58], [4.329, 3.984, 21.191], [4.252, 1.506, 18.829], [6.075, 5.376, 19.416], [9.58, 8.918, 23.018], [2.713, 10.181, 15.419], [7.862, 1.569, 18.935], [6.078, 8.921, 23.005], [4.299, 6.789, 19.02], [4.33, 7.77, 22.575], [7.742, 10.784, 17.316], [6.078, 3.671, 23.014], [4.424, 10.464, 17.395], [0.826, 3.981, 21.19], [9.578, 6.476, 22.954], [7.837, 9.23, 21.193], [9.634, 9.402, 17.524], [9.576, 5.1, 21.483], [9.577, 3.669, 23.011], [5.929, 7.931, 18.922], [9.519, 5.393, 19.306], [7.852, 6.808, 18.922], [2.577, 5.102, 21.483], [9.559, 10.645, 19.264], [2.584, 8.92, 23.004], [2.458, 9.443, 17.347], [9.584, 1.228, 22.962], [9.583, 4.174, 17.588], [0.794, 8.229, 17.255], [2.578, 3.67, 23.01], [2.584, 10.353, 21.479], [7.836, 1.255, 21.005], [4.332, 6.505, 20.998], [2.692, 7.949, 18.893], [0.829, 2.517, 22.582], [2.585, 1.229, 22.947], [5.433, 6.414, 14.948], [0.794, 10.771, 17.228], [6.163, 10.613, 19.365], [6.089, 4.086, 17.739], [6.081, 5.102, 21.485], [7.827, 3.977, 21.19], [0.828, 7.767, 22.582], [2.533, 2.671, 19.059], [6.251, 3.826, 15.692], [7.828, 6.505, 21.001], [0.84, 6.87, 18.841], [5.971, 2.582, 19.128], [2.538, 10.618, 19.213], [0.826, 1.258, 21.001], [5.628, 0.928, 14.407], [6.087, 10.353, 21.48], [6.214, 9.475, 17.658], [7.708, 10.649, 14.966], [3.704, 7.848, 16.322], [7.474, 3.614, 13.415], [9.318, 9.608, 15.478], [7.583, 6.904, 15.473], [9.657, 4.448, 13.37], [1.007, 1.027, 14.658], [10.042, 2.311, 13.311], [4.274, 2.965, 14.809], [5.838, 6.279, 12.726], [7.839, 3.093, 17.631], [0.843, 2.978, 17.124], [6.23, 2.014, 12.333], [8.206, 1.957, 15.372], [7.892, 8.202, 17.38], [8.233, 6.549, 13.078], [4.457, 9.779, 14.583], [9.62, 7.93, 19.103]]}, "run_times": ["melt and quench of 2 cells with the learned potential PET-MAD, 64 runs (162 atoms): 1,955 to 5,903 s each on 4 vCPUs (AMD EPYC, Intel Xeon).", "r²SCAN relaxation, 127 runs (162 atoms): 81 to 926 s each on 16 vCPUs (AMD EPYC, Intel Xeon).", "HSE06 single point, 4 runs (162 atoms): 489 to 983 s each on 16 vCPUs (AMD EPYC, Intel Xeon)."]}